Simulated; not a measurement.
{"formula": "KV4O8", "space_group": "C2/m", "property": "orbital make-up of the electronic states", "method": {"name": "r²SCAN+U (U = 1 eV on V), with Löwdin's projections of the states", "program": "our DFT code", "known_error": "In our tests on eleven compounds of Cr to Ni, VASP's U, which acts on other orbitals than our DFT code's, gave the d states 1 to 9 points more of the valence edge, in one made the lowest empty state another band's, and moved the d states' centre up by up to 0.4 eV and the anion's p down by up to 0.6 in the five where those were compared, while another choice of orbitals often changes a share by 10 to 60% of itself."}, "notes": ["Our DFT code projects the states on free atoms' orbitals, made orthogonal by Löwdin's method, and our own script averages over energy, so counts and shares are approximate.", "A shell's centre is the mean energy of the middle 80% of its filled states, over all its element's atoms, and its marks are the means around their 10% and 90% points. Its count includes its share of the bonds, so a formally empty shell has one too.", "What a shell has below the lowest energy that is counted, as in the 2s bands of N, O and F, is left out, so its count can be short.", "Energies are from the valence-band top, and states are counted down to −12 eV, or −17 for K 3p. A shell may have gaps between its marks, so its centre is a mean and needn't be a level. Weight in a distant band can pull a mark far out, and the centre too.", "The U lowers the filled states of the shell that it acts on and raises the empty ones, so these figures depend on its size.", "The shares of the highest filled and the lowest empty state are means over any states that are degenerate with them. Those within 0.3 eV can differ, since a flatter band nearby can outweigh that state.", "The rest of the states lies in shells that aren't named, such as most elements' outer s, or in no orbital, as between the atoms. Most metals' empty p shells aren't projected on, so their neighbours' counts and shares take in part of that weight.", "The remaining notes are on the crystal's structure and ground state.", "In our tests on oxides, the gap in r²SCAN with a U missed measured ones by 0.5 eV on average, and was about as often too wide as too narrow.", "r²SCAN+U can choose the wrong magnetic order, or give one to a crystal that really has none.", "With a U, an order of the d orbitals can distort a crystal far more than it really does."], "caution": "The crystal's structure or ground state is in some doubt; see the notes after the results.", "structure": {"cell": {"a": 13.9, "b": 3.031, "c": 13.841, "beta": 91.01}, "sites": [["K", "2a", 0, 0, 0], ["K", "2d", 0, 0.5, 0.5], ["V", "4i", 0.0867, 0, 0.2485], ["V", "4i", 0.2545, 0, 0.908], ["V", "4i", 0.2559, 0, 0.5919], ["V", "4i", 0.4055, 0, 0.2539], ["O", "4i", 0.0297, 0, 0.6777], ["O", "4i", 0.1571, 0, 0.814], ["O", "4i", 0.1773, 0, 0.1423], ["O", "4i", 0.1784, 0, 0.4774], ["O", "4i", 0.3134, 0, 0.3526], ["O", "4i", 0.3194, 0, 0.0251], ["O", "4i", 0.3509, 0, 0.6851], ["O", "4i", 0.4875, 0, 0.8211]], "relaxed_in": "r²SCAN+U (U = 1 eV on V)", "starting_structure": "a calculated one from the Materials Project"}, "values": {"filled_shells": {"K 3p": {"electrons_per_atom": 6.0, "centre_eV": -13.72, "lower_mark_eV": -14.3, "upper_mark_eV": -13.4}, "V 3d": {"electrons_per_atom": 3.0, "centre_eV": -3.7, "lower_mark_eV": -6.4, "upper_mark_eV": -0.5}, "O 2p": {"electrons_per_atom": 4.9, "centre_eV": -4.41, "lower_mark_eV": -6.4, "upper_mark_eV": -2.6}}, "shares_within_0.3_eV_of_the_valence_band_top_percent": {"V 3d": 84, "O 2p": 15, "the rest": 1}, "shares_within_0.3_eV_of_the_conduction_band_bottom_percent": {"V 3d": 86, "O 2p": 13, "the rest": 2}, "shares_of_the_highest_filled_state_percent": {"V 3d": 76, "O 2p": 23, "the rest": 2}, "shares_of_the_lowest_empty_state_percent": {"V 3d": 98, "O 2p": 2}, "other_spins_edge_below_the_valence_band_top_eV": 2.07, "other_spins_edge_above_the_conduction_band_bottom_eV": 0.94, "top_and_bottom_have_opposite_spins": false}, "ground_state": {"method": "r²SCAN+U", "program": "our DFT code", "energy_above_hull_meV_per_atom": 2, "magnetic_order": "ferromagnetic"}, "notes_on_the_results": {"notes": ["The highest energy at which K 3p holds most of the states is −13.12 eV, and the next band begins 5.60 eV above that.", "The remaining notes are on the crystal's structure and ground state.", "The crystal's relaxation began in space group I4/m with 13 atoms in the primitive cell, and didn't keep that symmetry.", "The electrons with a U may settle in several states, and this is the lowest that a search found in this cell."]}, "run_times": {"this_property": ["Our DFT code, r²SCAN+U single point with density of states (52 atoms, 300 k-points, 1,083-point k-mesh for the density of states, spin-polarised): 13 min on 32 vCPUs (AMD EPYC)."]}}